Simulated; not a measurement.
{"title": "Infrared bands before and after a step. SiH₃* → SiH* + H₂(g), at two bonded surface atoms (Ge–SiH₃ and Ge–H) on otherwise H-covered Ge(110)", "sort": "elimination from an adsorbed fragment", "process": "epitaxy on Ge from the vapour, or its doping, pretreatment or contamination", "equation": "SiH₃* → SiH* + H₂(g)", "surface": "H-covered Ge(110): unreconstructed. Each dangling bond bears H, except at the reacting site. The site is two bonded surface atoms (Ge and Ge), of which the first bears SiH₃ and the second H. In the equation, * marks a group on the surface.", "series": [{"series": "elimination from an adsorbed fragment, as the reaction changes (crystal: Ge; face: (110); cover of the other sites: H; site: two bonded surface atoms)", "what_changes": "the reaction", "here": "SiH₃* → SiH* + H₂(g), at two bonded surface atoms (Ge–SiH₃ and Ge–H)"}, {"series": "elimination from an adsorbed fragment, as the crystal changes (reaction: SiH₃* → SiH* + H₂(g); face: (110); cover of the other sites: H; site: two bonded surface atoms)", "what_changes": "the crystal", "here": "Ge, at two bonded surface atoms (Ge–SiH₃ and Ge–H)"}, {"series": "elimination from an adsorbed fragment, as the face changes (reaction: SiH₃* → SiH* + H₂(g); crystal: Ge; cover of the other sites: H)", "what_changes": "the face", "here": "(110), at two bonded surface atoms (Ge–SiH₃ and Ge–H)"}], "method": {"structures": "The slab has 5 atomic layers, and was built at the bulk's r²SCAN+rVV10 lattice constants. Its lowest layer is held, as is the underside's ending of H. The top's reconstruction and cover were chosen, and weren't tested against others. A learned potential (or in a few steps a rule) proposed the step's product, and r²SCAN+rVV10 in our DFT code relaxed it and the surface before the step. Lower forms may exist. The group at Si84 before the step was first turned by 30° about its bond to Ge8, from an eclipsed pose. The periodic cell is 12.00 by 11.31 Å at 90°, with about 10 Å of vacuum along z. For this record each method relaxed all but the 24 held atoms again, in that same cell, by our quasi-Newton optimiser on VASP's forces, to 0.015 eV/Å unless a doubt says otherwise.", "dft": "Plane-wave PAW DFT in VASP 6.6.1, with a cutoff of 520 eV, a 2×2 mesh of k-points shifted from Γ by 0.5 and 0.5 of a step, Gaussian smearing of 0.02 eV, a dipole correction, and no spin unless a note says so. The slab's Ge has no semicore shells, but for some or all of the atoms that move. A value is r²SCAN+rVV10's unless it names another method.", "vibrations": "Each method's force constants are from central differences of its forces, at ±0.03 Å, or ±0.015 Å for an H on C, N, O, F or another H. Only the atoms whose positions are listed move: the added and the reacting groups, some other groups whose bond to H the step stretches, shortens or turns, and some of the atoms that hold them. The others are held in place, and atoms that a translation of the slab relates share their constants.", "bands": "A band gathers nearby modes with one assignment, and gives their summed intensity and their mean wavenumber, weighted by the intensities of r²SCAN+rVV10's modes. Another method's modes, and those with every moving H replaced by D, are matched by overlap, and left out where that is poor. Modes under 300 cm⁻¹ aren't given, nor the slab's own, nor most that are dark because like groups move out of phase. A band's coupling is the kinetic energy that the held neighbours would have as free masses, as a share of its own. It's stated from 4%, where the band is less sure, and the band is left out from 8%, or from 30% for a ligand's own motion. Some that are given still lie among the slab's own phonons, and would mix with them.", "assignments": "Our code makes the assignments, by each bond's share of the potential energy and the bends' kinetic energies. Shares are rough for bends, and for bonds in a ring or a bridge, so a name with a share under half is unsure too. “On” lists a group's bonded neighbours, and a dash says nothing of a bond's order. Symmetric and antisymmetric compare a bridge's bonds to like atoms, and otherwise the like bonds of the atom that is named first. A force constant is the Cartesian one between the bond's two atoms, along the bond, and not a valence one.", "intensities": "An intensity is the usual double-harmonic one, per mole of cells, for only the named directions of the field. The normal one is from the slope of the whole cell's dipole, so it includes the slab's screening, and is that for a field in the vacuum. That slope is found from the forces in fields of ±0.1 V/Å. No in-plane one is given for a structure with spin, a gap under 0.5 eV or Born charges that failed our checks, where a band that looks weak may be strong for a field along the surface.", "anharmonicity": "“With anharmonicity” is an estimate for stretches of H, which takes each bond as a Morse oscillator whose exponent is from DFT's forces at ±0.06 Å, with one exponent for all of a carbon's H. It's rough for hydrogen-bonded groups."}, "known_errors": ["Against 31 measured bands of groups on semiconductors, r²SCAN+rVV10's wavenumbers (with anharmonicity for stretches of H, and otherwise harmonic) are a median 0.6% off, or 12 cm⁻¹, with 12 too high. 30 are within 6%, and the worst is 7% off. Of 23 differences of 20 cm⁻¹ or more between like bands, 23 have the right sign, and their median error is 30%. That passed our marks, which were a median of 2.5%, nine in ten within 6%, four signs in five, and differences to 50%.", "Intensities weren't checked on surfaces. In 21 measured bands of 8 small gases, r²SCAN+rVV10's are a median 18% off, and lie between 0.7 and 1.6 times the measured ones, which are themselves unsure by 10 to 20%.", "On 10 structures, letting one more shell of atoms move moved the bands above 1200 cm⁻¹ by a median of under 0.1% (at most 0.9%), and moved or split the lower ones by a median 0.7% (at most 7.4%). The former's intensities of over 10 km/mol changed by a median of under 1% (at most 87%).", "On 10 structures, a cutoff of 800 eV with finer grids (or on a metal a finer k-mesh and semicore shells) moved the bands above 1200 cm⁻¹ by a median 0.4% (at most 0.9%), and moved or split the lower ones by a median 0.2% (at most 2.1%). The former's intensities of over 10 km/mol changed by a median 3% (at most 25%).", "Wavenumbers are unscaled, and are for this one structure at rest, with its periodic images moving in phase. Overtones, Fermi resonances, line widths, temperature, other conformers and sites, and coupling to groups that are held are all left out."], "before_the_step": {"moving_atoms": "Ge₃SiH₅", "modes_given": "15 of 27", "bands": [{"assignment": "antisymmetric Si–H stretch of SiH₃ on Ge", "at": "Si84", "modes": 2, "harmonic_per_cm": {"r²SCAN+rVV10": 2227, "rev-vdW-DF2": 2160, "PBEsol": 2148}, "range_per_cm": [2210, 2233], "with_anharmonicity_per_cm": 2149, "harmonic_with_D_per_cm": 1607, "normal_intensity_km_per_mol": {"r²SCAN+rVV10": 0.2, "rev-vdW-DF2": 0.1, "PBEsol": 2.2}, "bond_Å": {"r²SCAN+rVV10": 1.483, "rev-vdW-DF2": 1.494, "PBEsol": 1.499}, "force_constant_eV_per_Å2": 16.8}, {"assignment": "symmetric Si–H stretch of SiH₃ on Ge", "at": "Si84", "modes": 1, "harmonic_per_cm": {"r²SCAN+rVV10": 2195, "rev-vdW-DF2": 2125, "PBEsol": 2121}, "with_anharmonicity_per_cm": 2117, "harmonic_with_D_per_cm": 1564, "normal_intensity_km_per_mol": {"r²SCAN+rVV10": 31, "rev-vdW-DF2": 30, "PBEsol": 24}, "bond_Å": {"r²SCAN+rVV10": 1.486, "rev-vdW-DF2": 1.497, "PBEsol": 1.501}, "force_constant_eV_per_Å2": 16.6}, {"assignment": "Ge–H stretch of GeH on three Ge", "at": "Ge10 Ge11", "modes": 2, "harmonic_per_cm": {"r²SCAN+rVV10": 2061, "rev-vdW-DF2": 1971, "PBEsol": 1988}, "range_per_cm": [2048, 2073], "with_anharmonicity_per_cm": 1980, "harmonic_with_D_per_cm": 1467, "bond_Å": {"r²SCAN+rVV10": 1.542, "rev-vdW-DF2": 1.557, "PBEsol": 1.551}, "force_constant_eV_per_Å2": 14.9}, {"assignment": "antisymmetric deformation of SiH₃ on Ge", "at": "Si84", "modes": 2, "harmonic_per_cm": {"r²SCAN+rVV10": 934, "rev-vdW-DF2": 901, "PBEsol": 878}, "harmonic_with_D_per_cm": 669}, {"assignment": "umbrella of SiH₃ on Ge", "at": "Si84", "modes": 1, "harmonic_per_cm": {"r²SCAN+rVV10": 855, "rev-vdW-DF2": 823, "PBEsol": 795}, "harmonic_with_D_per_cm": 633}, {"assignment": "bend of GeH on three Ge", "at": "Ge10 Ge11", "modes": 4, "harmonic_per_cm": {"r²SCAN+rVV10": 568, "rev-vdW-DF2": 533, "PBEsol": 538}, "range_per_cm": [559, 588], "harmonic_with_D_per_cm": 406, "normal_intensity_km_per_mol": {"r²SCAN+rVV10": 1.4, "rev-vdW-DF2": 1.4, "PBEsol": 1.3}}, {"assignment": "rock of SiH₃ on Ge", "at": "Si84", "modes": 2, "harmonic_per_cm": {"r²SCAN+rVV10": 503, "rev-vdW-DF2": 480, "PBEsol": 471}, "range_per_cm": [501, 507], "harmonic_with_D_per_cm": 374, "normal_intensity_km_per_mol": {"r²SCAN+rVV10": 1.4, "rev-vdW-DF2": 1.3, "PBEsol": 1.3}}, {"assignment": "Ge–Si stretch of SiH₃ on Ge", "at": "Si84", "modes": 1, "harmonic_per_cm": {"r²SCAN+rVV10": 341, "rev-vdW-DF2": 325, "PBEsol": 332}, "harmonic_with_D_per_cm": 329, "normal_intensity_km_per_mol": {"r²SCAN+rVV10": 0.0, "rev-vdW-DF2": 0.0, "PBEsol": 0.0}, "bond_Å": {"r²SCAN+rVV10": 2.389, "rev-vdW-DF2": 2.407, "PBEsol": 2.389}, "force_constant_eV_per_Å2": 8.1}], "agreement": "rev-vdW-DF2's wavenumbers lie a mean 4.2% below r²SCAN+rVV10's, and it agrees on the order of 6 of 6 pairs of bands 20 to 200 cm⁻¹ apart. PBEsol's wavenumbers lie a mean 4.7% below r²SCAN+rVV10's, and it agrees on the order of 6 of 6 pairs of bands 20 to 200 cm⁻¹ apart.", "positions_Å": "Ge8 4.01 5.65 14.01; Ge10 1.96 9.93 13.96; Ge11 5.99 9.92 13.97; H80 1.90 9.04 15.22; H81 6.02 9.02 15.22; Si84 4.17 6.64 16.18; H85 3.59 7.99 16.29; H86 3.45 5.72 17.11; H87 5.60 6.68 16.57"}, "after_the_step": {"moving_atoms": "Ge₂SiH₃", "modes_given": "9 of 18", "bands": [{"assignment": "Ge–H stretch of GeH on three Ge", "at": "Ge10", "share_percent": 75, "mixed_with": "Si–H stretch of SiH on Ge (25%)", "modes": 1, "harmonic_per_cm": {"r²SCAN+rVV10": 2087, "PBEsol": 2009}, "with_anharmonicity_per_cm": 2007, "harmonic_with_D_per_cm": 1493, "bond_Å": {"r²SCAN+rVV10": 1.537, "rev-vdW-DF2": 1.552, "PBEsol": 1.547}, "force_constant_eV_per_Å2": 15.2}, {"assignment": "Si–H stretch of SiH on Ge", "at": "Si84", "share_percent": 75, "mixed_with": "Ge–H stretch of GeH on three Ge (25%)", "modes": 1, "harmonic_per_cm": {"r²SCAN+rVV10": 2070, "PBEsol": 1987}, "with_anharmonicity_per_cm": 1991, "harmonic_with_D_per_cm": 1480, "normal_intensity_km_per_mol": {"r²SCAN+rVV10": 0.2, "PBEsol": 3.4}, "bond_Å": {"r²SCAN+rVV10": 1.513, "rev-vdW-DF2": 1.527, "PBEsol": 1.532}, "force_constant_eV_per_Å2": 14.8}, {"assignment": "antisymmetric stretch of H on Ge and Si", "at": "H81", "modes": 1, "harmonic_per_cm": {"r²SCAN+rVV10": 1266, "rev-vdW-DF2": 1248, "PBEsol": 1301}, "harmonic_with_D_per_cm": 901}, {"assignment": "bend of H on Ge and Si", "at": "H81", "share_percent": 71, "modes": 1, "harmonic_per_cm": {"r²SCAN+rVV10": 849, "rev-vdW-DF2": 806, "PBEsol": 826}, "harmonic_with_D_per_cm": 601, "normal_intensity_km_per_mol": {"r²SCAN+rVV10": 0.1, "rev-vdW-DF2": 0.0, "PBEsol": 0.1}}, {"assignment": "bend of H on Ge and Si", "at": "H81", "share_percent": 76, "modes": 1, "harmonic_per_cm": {"r²SCAN+rVV10": 690, "rev-vdW-DF2": 641, "PBEsol": 647}, "harmonic_with_D_per_cm": 499, "normal_intensity_km_per_mol": {"r²SCAN+rVV10": 0.0, "rev-vdW-DF2": 0.1, "PBEsol": 0.1}}, {"assignment": "bend of GeH on three Ge", "at": "Ge10", "modes": 2, "harmonic_per_cm": {"r²SCAN+rVV10": 567, "rev-vdW-DF2": 537, "PBEsol": 532}, "range_per_cm": [555, 586], "harmonic_with_D_per_cm": 405, "normal_intensity_km_per_mol": {"r²SCAN+rVV10": 1.4, "rev-vdW-DF2": 1.3, "PBEsol": 1.0}}, {"assignment": "bend of SiH on Ge", "at": "Si84", "share_percent": 69, "modes": 1, "harmonic_per_cm": {"r²SCAN+rVV10": 540, "rev-vdW-DF2": 513, "PBEsol": 504}, "harmonic_with_D_per_cm": 393, "normal_intensity_km_per_mol": {"r²SCAN+rVV10": 0.2, "rev-vdW-DF2": 0.2, "PBEsol": 0.1}}, {"assignment": "torsion of SiH on Ge", "at": "Si84", "share_percent": 73, "mixed_with": "bend of H on Ge and Si (24%)", "modes": 1, "harmonic_per_cm": {"r²SCAN+rVV10": 447, "rev-vdW-DF2": 419, "PBEsol": 413}, "harmonic_with_D_per_cm": 336, "normal_intensity_km_per_mol": {"r²SCAN+rVV10": 0.2, "rev-vdW-DF2": 0.2, "PBEsol": 0.3}}], "agreement": "PBEsol's wavenumbers lie a mean 4.3% below r²SCAN+rVV10's, and it agrees on the order of 6 of 6 pairs of bands 20 to 200 cm⁻¹ apart. rev-vdW-DF2's wavenumbers lie a mean 5.0% below r²SCAN+rVV10's, and it agrees on the order of 6 of 6 pairs of bands 20 to 200 cm⁻¹ apart.", "positions_Å": "Ge8 4.13 5.88 14.09; Ge10 1.92 9.90 13.95; H80 1.84 9.02 15.20; H81 5.89 8.56 15.11; Si84 4.93 7.39 15.90; H87 3.70 8.27 15.96"}, "difference_spectrum": {"about": "r²SCAN+rVV10's harmonic spectrum of the moving groups alone, after the step less before, for a field along the normal, with Gaussian lines 20 cm⁻¹ wide at half height. A band that only shifts makes a loss beside a gain, though one of the two can be too low or too weak to be listed. Gases aren't included. Nor are any groups that were held, whose intensities can change by as much or more, as an adsorbate screens or turns them.", "peaks": [{"per_cm": 2195, "loss": 31, "mostly": "symmetric Si–H stretch of SiH₃ on Ge"}, {"per_cm": 2090, "mostly": "Ge–H stretch of GeH on three Ge"}, {"per_cm": 2070, "mostly": "Ge–H stretch of GeH on three Ge"}, {"per_cm": 2049, "mostly": "Ge–H stretch of GeH on three Ge"}, {"per_cm": 1266, "mostly": "antisymmetric stretch of H on Ge and Si"}], "held_groups": "By PBEsol's forces in fields of ±0.1 V/Å, and with each bond as a local mode, the held bonds' stretches' summed normal intensity goes from 114 to 101 km/mol for 9 Ge–H."}, "run_times": ["r²SCAN+rVV10 relaxation in VASP, after a rough warm-up in PBEsol, 2 runs (85 to 87 atoms): 1,120 to 1,314 s each on 32 vCPUs (AMD EPYC).", "r²SCAN+rVV10 force constants and dipole derivatives by finite differences in VASP, after a rough warm-up in PBEsol, 5 runs (85 to 87 atoms): 1,564 to 7,341 s each on 32 vCPUs (AMD EPYC, Intel Xeon).", "r²SCAN+rVV10 forces in two fields along the normal in VASP, after a rough warm-up in PBEsol, 2 runs (85 to 87 atoms): 741 to 928 s each on 32 vCPUs (AMD EPYC, Intel Xeon).", "rev-vdW-DF2 relaxation in VASP, after a rough warm-up in PBEsol, 2 runs (85 to 87 atoms): 1,023 to 2,178 s each on 16 vCPUs (AMD EPYC).", "rev-vdW-DF2 force constants and dipole derivatives by finite differences in VASP, after a rough warm-up in PBEsol, 3 runs (85 to 87 atoms): 3,318 to 6,150 s each on 16 vCPUs (AMD EPYC, Intel Xeon).", "rev-vdW-DF2 forces in two fields along the normal in VASP, after a rough warm-up in PBEsol, 2 runs (85 to 87 atoms): 625 to 1,001 s each on 16 vCPUs (AMD EPYC).", "PBEsol relaxation in VASP, after a rough warm-up in PBEsol, 2 runs (85 to 87 atoms): 497 to 798 s each on 16 vCPUs (AMD EPYC, Intel Xeon).", "PBEsol force constants and dipole derivatives by finite differences in VASP, after a rough warm-up in PBEsol, 3 runs (85 to 87 atoms): 1,750 to 5,439 s each on 16 vCPUs (AMD EPYC, Intel Xeon).", "PBEsol Born charges by perturbation theory in VASP, after a rough warm-up in PBEsol, 2 runs (85 to 87 atoms): 1,256 to 2,682 s each on 16 vCPUs (AMD EPYC).", "PBEsol forces in two fields along the normal in VASP, after a rough warm-up in PBEsol, 2 runs (85 to 87 atoms): 298 to 344 s each on 16 vCPUs (AMD EPYC, Intel Xeon)."]}